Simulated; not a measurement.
{"property": "energy of a planar fault", "host": "Be", "host_structure": "hcp", "fault": "I3 (T2) stacking fault on (0 0 0 1)", "series": ["The I3 (T2) stacking fault on (0 0 0 1) in hcp crystals", "Planar faults in hcp Be"], "definition": "The energy is the excess over the perfect crystal, for each unit of the fault's area.", "method": "r²SCAN, with plane waves and PAW, in a periodic cell of 14 atoms with no vacuum, and one fault in its 25 Å. The stacking defines the structure, so none was searched for. The atoms and the cell relaxed along the normal, keeping the threefold symmetry. The plane waves faded out smoothly about a cutoff of 300 eV, with Gaussian smearing of 0.2 eV, and energies are taken to zero width. The k-mesh was 49×49×5, shifted off Γ. The DFT code's search for lower electronic states ran on each final structure, and included magnetic ones. PBEsol, RPBE and LDA repeated it as single points on r²SCAN's structures, at 300, 300 and 300 eV. The structures were scaled by 0.997 for PBEsol, 1.008 for RPBE and 0.984 for LDA, which brings the pure host to that functional's own volume. There is no spin–orbit coupling, and no vibration or temperature. Neighbours are listed out to 2.70 Å, or to 1.22 times the nearest one's distance if that is more.", "known_errors": "Against measured intrinsic faults in eight fcc metals, three of them from compilations, the median error was 7% (11 mJ/m²) in r²SCAN, 9% in PBEsol and 21% in RPBE. Other stackings weren't checked, nor any hcp metal but Co. Cells half as long again moved 14 faults' energies by 1.2 mJ/m² (0.5%) on average, and at most by 9 (2.5%). A metal's expansion is an estimate, corrected by its leftover stress and a guessed stiffness, and can differ by 0.05 Å from its relaxed structure's.", "fault_energy_mJ_per_m2": {"r2SCAN": 478, "PBEsol": 455, "RPBE": 456, "LDA": 458}, "agreement": "The methods agree on the sign. They span 23, or 5% of their mean size.", "at_the_fault_r2SCAN": {"energy_for_each_cell_of_the_plane_meV": 132.1, "area_of_that_cell_ang2": 4.43, "expansion_along_the_normal_ang": 0.05, "before_relaxing_mJ_per_m2": 489, "layers_by_cubic_or_hexagonal_stacking": "hhhhhhchchhhhh", "nearest_inequivalent_atoms": [{"element": "Be", "height_ang": -5.38, "stacking": "hexagonal", "neighbours_ang": "6 Be at 2.209, 6 Be at 2.262"}, {"element": "Be", "height_ang": -3.6, "stacking": "hexagonal", "neighbours_ang": "3 Be at 2.207, 3 Be at 2.227, 6 Be at 2.262"}, {"element": "Be", "height_ang": -1.8, "stacking": "cubic", "neighbours_ang": "6 Be at 2.225, 6 Be at 2.262"}, {"element": "Be", "height_ang": 0.0, "stacking": "hexagonal", "neighbours_ang": "6 Be at 2.223, 6 Be at 2.262"}]}, "perfect_crystal_r2SCAN": {"space_group": "P6_3/mmc (194)", "unstrained_cell_to_which_the_indices_refer": {"a_ang": 2.262, "b_ang": 2.262, "c_ang": 3.57, "alpha": 90.0, "beta": 90.0, "gamma": 120.0}, "bulk_modulus_at_fixed_shape_and_sites_GPa": 125, "atoms": [{"element": "Be", "neighbours_ang": "6 Be at 2.211, 6 Be at 2.262"}]}, "structure_r2SCAN": {"space_group": "P-6m2 (187)", "cell_ang": [[2.262, 0.0, 0.0], [1.131, 1.959, 0.0], [0.0, 0.0, 25.04]], "atoms_ang": ["Be 0.000 0.000 -0.024", "Be 2.262 1.306 1.760", "Be 0.000 0.000 3.544", "Be 2.262 1.306 5.329", "Be 0.000 0.000 7.113", "Be 2.262 1.306 8.892", "Be 0.000 0.000 10.696", "Be 1.131 0.653 12.495", "Be 0.000 0.000 14.294", "Be 2.262 1.306 16.099", "Be 0.000 0.000 17.878", "Be 2.262 1.306 19.662", "Be 0.000 0.000 21.446", "Be 2.262 1.306 23.231"]}, "run_times": ["r²SCAN relaxation of the perfect crystal, in the DFT code (2 atoms): 10 s on 8 vCPUs (AMD EPYC).", "r²SCAN relaxation of a fault, with single points of it and of the perfect crystal, in the DFT code (14 atoms): 147 s on 16 vCPUs (AMD EPYC 9755).", "PBEsol search for the perfect crystal's volume, in the DFT code (2 atoms): 5 s on 8 vCPUs (AMD EPYC).", "PBEsol single points on r²SCAN's structures, in the DFT code (14 atoms): 23 s on 16 vCPUs (AMD EPYC 9755).", "RPBE search for the perfect crystal's volume, in the DFT code (2 atoms): 5 s on 8 vCPUs (AMD EPYC).", "RPBE single points on r²SCAN's structures, in the DFT code (14 atoms): 33 s on 16 vCPUs (AMD EPYC 9755).", "LDA search for the perfect crystal's volume, in the DFT code (2 atoms): 4 s on 8 vCPUs (AMD EPYC).", "LDA single points on r²SCAN's structures, in the DFT code (14 atoms): 21 s on 16 vCPUs (AMD EPYC 9755)."]}